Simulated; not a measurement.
{"material": "amorphous Si₆₅Al₁₈Ti₁₇ oxide", "family": "silicate glasses and oxynitrides", "design": {"base": "Si", "second": "Al", "second_percent": 18, "third": "Ti", "third_percent": 17, "fourth": null, "fourth_percent": 0, "nitrogen": 0}, "nominal_atomic_percent": {"Al": 6.19, "O": 65.64, "Si": 22.34, "Ti": 5.84}, "method": "The learned potential PET-MAD-S 1.6 cooled 6 melts of about 98 atoms (starting temperature 3800 to 4400 K) at 84 to 96 K/ps, with its pressure corrected to DFT's, to 45% of their starting temperature, and then to 300 K in a few ps. r²SCAN+rVV10 then relaxed each glass's atoms and volume at 0 K. Springs kept the hot anions from pairing. So fast a quench leaves more disorder than a real glass has, and the composition may really crystallise or unmix. VASP then calculated the cells in r²SCAN+rVV10 at one k-point, without spin. A cell counts as relaxed if no force is over 0.15 eV/Å. A learned potential proposes how the ions follow a strain or a field, and directions in which it slides are pinned. That can leave one cell's modulus a fifth too high. The moduli are Voigt's averages, an upper bound. Neighbours are counted within 1.32 times the cation's usual distance to its three nearest anions, and their means are over the cations. The mean bond length averages each kind of bond's median. The formation energy is from the elements' crystals and molecules, whose runs had their own cutoff and k-meshes, with no correction. The electrons' responses are plain r²SCAN's. The spectrum is of independent electrons on a finer mesh, with the empty bands raised by HSE06's shift. Tauc's line is fitted where α is 30,000 to 200,000 per cm, and no gap is given where it ends well below the cells' lowest transitions. The index is at 633 nm, from ε∞ in a finite field, with that spectrum's dispersion.", "check_against_measurements": {"summary": "Against measurements on dense films and bulk glasses of oxides and oxynitrides, this method's mean error, and its root-mean-square error in a change, were: density 1% low and 5% (45 cases); Young's modulus 18% low and 21% (29 cases); index 1% high and 3% (34 cases); dielectric constant κ 3% low and 37% (76 cases); Tauc gap 13% low and 23% (31 cases, and 1 with no value). Over amorphous materials of all sorts, they were 1% high and 2% for 50 bond lengths, and 1% high and 13% for 53 coordination numbers. No formation energy or thermal conductivity was compared.", "properties": {"density": {"bar": "met", "least_change_taken_as_resolved": "12%"}, "Young's modulus": {"bar": "missed, with an error in a change of 21% (23% among films), against a bar of 11% and 64% for predicting no change", "least_change_taken_as_resolved": "26%"}, "refractive index": {"bar": "missed, with an error in a change of 4.1% among films, against a bar of 3.5% and 19% for predicting no change", "least_change_taken_as_resolved": "7%"}, "dielectric constant κ": {"bar": "missed, with an error in a change of 37% (45% among films), against a bar of 15% and 90% for predicting no change", "least_change_taken_as_resolved": "45%"}, "Tauc gap": {"bar": "missed, with an error in a change of 23%, against a bar of 9% and 39% for predicting no change", "least_change_taken_as_resolved": "26%"}, "mean bond length": {"bar": "missed, with an error in a change of 2.7% among films, against a bar of 2% and 22% for predicting no change", "least_change_taken_as_resolved": "4%"}, "mean coordination number": {"bar": "missed, with an error in a change of 13% (15% among films), against a bar of 10% and 69% for predicting no change", "least_change_taken_as_resolved": "17%"}}}, "density_g_per_cm3": {"mean": 2.563, "standard_error": 0.046, "cells": 6}, "youngs_modulus_gpa": {"mean": 76.319, "standard_error": 4.935, "cells": 6}, "refractive_index": {"mean": 1.622, "standard_error": 0.017, "cells": 4}, "static_dielectric_constant": {"mean": 5.759, "standard_error": 0.422, "cells": 4}, "tauc_gap_ev": {"mean": 4.857, "standard_error": 0.076, "cells": 4}, "mean_coordination": {"mean": 4.153, "standard_error": 0.032, "cells": 6}, "mean_bond_length_angstrom": {"mean": 1.686, "standard_error": 0.004, "cells": 6}, "formation_energy_ev_per_atom": {"mean": -3.04, "standard_error": 0.008, "cells": 6}, "reuss_lower_bound_on_youngs_modulus_gpa": 65.366, "neighbours": {"Al": {"O": {"number": 4.139, "median_distance_angstrom": 1.762}}, "O": {"Al": {"number": 0.384, "median_distance_angstrom": 1.762}, "Si": {"number": 1.369, "median_distance_angstrom": 1.62}, "Ti": {"number": 0.42, "median_distance_angstrom": 1.833}}, "Si": {"O": {"number": 4.023, "median_distance_angstrom": 1.62}}, "Ti": {"O": {"number": 4.657, "median_distance_angstrom": 1.833}}}, "spectrum": {"note": "Near and below the gap it includes the defect states that so fast a quench leaves.", "photon_energy_ev": [3.9, 4.4, 4.9, 5.4, 5.9, 6.4, 6.9, 7.4, 7.9], "epsilon_2": [0.0, 0.002, 0.053, 0.221, 0.72, 1.251, 1.216, 1.153, 1.123]}, "notes_on_the_results": {"remarks": ["HSE06's highest filled and lowest empty levels at Γ, which may be a defect's, lie 5.02, 4.60, 4.55, 4.46 eV apart in the cells. It puts the six levels on each side of the gap 1.34 eV further apart, on average, than r²SCAN does.", "Tauc's line is fitted to the cells' mean r²SCAN spectrum of independent electrons, raised by that much, where α is 30,000 to 200,000 cm⁻¹. α first reaches 10,000 cm⁻¹ at 5.05 eV and 100,000 cm⁻¹ at 5.85 eV.", "The cells' own indices are 1.578, 1.624, 1.625, 1.659, and those cells' mean density is 2.578 g/cm³."]}, "run_times": ["melt and quench on the learned potential PET-MAD-S 1.6, 3 runs (99 atoms): 3,464 to 3,537 s each on 4 vCPUs (Intel Xeon).", "r²SCAN+rVV10 relaxation in VASP, 6 runs (96 to 99 atoms): 254 to 1,454 s each on 16 vCPUs (AMD EPYC, Intel Xeon).", "r²SCAN response to a field in VASP, 4 runs (96 to 99 atoms): 727 to 1,681 s each on 16 vCPUs (AMD EPYC, Intel Xeon).", "r²SCAN response to a field in VASP (again, by damped steps, as the Born charges had missed their sum rule), 2 runs (99 atoms): 2,390 to 2,417 s each on 16 vCPUs (AMD EPYC).", "r²SCAN+rVV10 force constants in VASP, 4 runs (96 to 99 atoms): 540 to 867 s each on 16 vCPUs (AMD EPYC, Intel Xeon).", "r²SCAN+rVV10 elastic constants in VASP, 6 runs (96 to 99 atoms): 731 to 1,269 s each on 16 vCPUs (AMD EPYC, Intel Xeon).", "HSE06 levels in VASP, 4 runs (96 to 99 atoms): 133 to 171 s each on 16 vCPUs (AMD EPYC, Intel Xeon).", "r²SCAN optical spectrum in VASP, 4 runs (96 to 99 atoms): 249 to 746 s each on 16 vCPUs (AMD EPYC, Intel Xeon).", "melt and quench on the learned potential PET-MAD-S 1.6 (with VASP's single points, to correct its pressure), 3 runs (96 to 99 atoms): 3,889 to 7,212 s each on 4 vCPUs (AMD EPYC)."]}